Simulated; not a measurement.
{"property": "core-level binding energies and their shifts (XPS)", "surface": "Co(0001), with a full layer of H in fcc hollows", "species": "The face's own top atoms, with nothing added.", "structure_from": "r²SCAN+rVV10 in our DFT code relaxed it.", "slab": "The slab was cut from the bulk crystal, with 4 atomic layers. The lowest 2 are held at the bulk's places. Here its cell has 64 Co and 16 H in all, on 0.84 nm².", "definition": "A binding energy is the energy that takes one electron out of that atom's core shell, with the other electrons relaxed and the nuclei held, as in the main line of an X-ray photoelectron spectrum (XPS). It counts from the Fermi level. For a shift from a gas, the clean face's work function is added. A shift is this line less the other, so that a positive one is a higher binding energy. Its initial-state part is the change in the depth of the shell's Kohn–Sham level without a hole, and its final-state part is the rest, which is negative where the hole is better screened. Satellites, multiplets and vibrations are left out.", "method": "Plane-wave PAW DFT in VASP 6.6.1, in r²SCAN, RPBE and PBEsol, all on that one structure, with a cutoff of 450 eV, real-space projectors, Gaussian smearing of 0.15 eV, a shifted 3×3 mesh, and the Coulomb kernel cut off across the vacuum. The PAW files are Co and H. Each energy is the difference of two self-consistent total energies, with and without the hole (ΔSCF). The hole is spherical and has no spin, and the rest of the core is frozen. The runs are spin-polarised, with a free moment. The electron goes to the Fermi level. Our own classical correction, for a charge and its mirror image with the calculated dipole, takes out the repulsion of the hole's periodic images. Charges are Bader's, from critic2, and count the hole's own. They're only a rough guide to a shift, since a hole makes its atom's basin swell, and the border between two atoms of one element moves easily. A bond here is a distance within about 0.4 Å of the sum of two covalent radii.", "scale": "The calculation gives only differences, so each functional is made to match one measured line of each element, which no shift depends on: Co 2p3/2 at 778.06 eV from the Fermi level in CoTe₂ (as given by Shelke et al., 2025).", "known_errors": "Our lab check was on faces of metals, clean and with atoms or small molecules. r²SCAN missed 19 measured shifts of the substrate's own top atoms by 0.07 eV on average, or 20% of their mean size (RPBE by 0.06 eV and PBEsol by 0.06 eV), and by 0.1 at most, and had the right sign in 15 of the 15 of 0.2 eV or more. It missed 34 binding energies by 0.20 eV on average, or 0.05% (RPBE by 0.26 eV and PBEsol by 0.27 eV), and by 0.7 at most. In a change of those from one species or surface to another it missed by 0.29 eV, or 23% of the changes' mean size. That met our own marks. The scale of Co is set in a metallic crystal, and carries over to other materials less well. On such scales r²SCAN's binding energies of gases were off from measurements by -0.1 to +0.1 eV for Sn, -1.2 to -0.3 eV for Ti, -1.1 to -0.3 eV for Cr, +0.3 to +0.4 eV for Fe and +0.2 to +0.9 eV for Co (at most 0.3%), and no other element was tested. A distance between such a line and another element's has that error too, and shifts between like compounds should be surer. On the molecules by which we chose the PAW files, r²SCAN's shifts differed on average from those of all-electron PySCF, whose whole core relaxes, by 0.04 eV for Co (5%; 2 molecules; 0.17 eV in the final-state part alone). In tests on Al, Cu or Ru, a line moved by 0.02 eV on average and 0.07 at most with the holes twice as far apart, at the same coverage (6 holes, in PBEsol); by 0.01 eV on average and 0.02 at most with a finer k-mesh (6 holes, in PBEsol); by 0.04 eV on average and 0.14 at most with a cutoff of 600 eV and exact projectors (6 holes, in r²SCAN). At the top of a tall species the holes' distance moved one by 0.11 eV. No thicker slab of a metal was tested. A line also depends on its structure: bonds 0.02 Å shorter moved one molecule's Hf 4f by 0.22 eV.", "substrate": {"about": "Its own lines are of a hole in a supercell of 36 atoms of the bulk crystal, at the slab's calculated lattice. The scales' crystals have lattices of their own, so even a pure metal's line can differ a little from the one that sets its scale.", "binding_energy_eV": {"Co 2p3/2": {"r²SCAN": 778.42, "RPBE": 778.29, "PBEsol": 778.35}}, "clean_face's_work_function_eV": {"r²SCAN": 4.8, "RPBE": 4.71, "PBEsol": 4.92}}, "lines": [{"line": "Co 2p3/2", "atom": "Co1", "which_is": "Co bonded to 3 H and 9 Co", "atoms_like_it_with_itself": 16, "bond_lengths_ang": {"H": [1.7, 1.7, 1.7], "Co": "2.44 to 2.46"}, "height_over_the_clean_face's_outermost_heavy_atom_ang": 0.0, "doubt": "The atom has a moment, so its measured line is split by the hole's spin, and this is only about the mean of those parts.", "binding_energy_eV": {"r²SCAN": 778.36, "RPBE": 778.26, "PBEsol": 778.29}, "shifts": [{"from": "the substrate's own line", "eV": {"r²SCAN": -0.05, "RPBE": -0.04, "PBEsol": -0.06}, "initial-state_part_in_r²SCAN_eV": 0.1, "final-state_part_in_r²SCAN_eV": -0.15}], "in_r²SCAN": {"bader_charge_without_and_with_the_hole_e": [0.24, 0.09], "moment_without_and_with_the_hole_muB": [1.67, 0.31], "correction_for_the_hole's_images_already_included_eV": 0.0}}, {"line": "Co 2p3/2", "atom": "Co2", "which_is": "Co bonded to 12 Co", "atoms_like_it_with_itself": 16, "bond_lengths_ang": {"Co": "2.43 to 2.50"}, "height_over_the_clean_face's_outermost_heavy_atom_ang": -2.0, "doubt": "The atom has a moment, so its measured line is split by the hole's spin, and this is only about the mean of those parts.", "binding_energy_eV": {"r²SCAN": 778.41, "RPBE": 778.28, "PBEsol": 778.34}, "shifts": [{"from": "the substrate's own line", "eV": {"r²SCAN": -0.01, "RPBE": -0.02, "PBEsol": -0.01}, "initial-state_part_in_r²SCAN_eV": 0.2, "final-state_part_in_r²SCAN_eV": -0.21}], "in_r²SCAN": {"bader_charge_without_and_with_the_hole_e": [0.03, -0.09], "moment_without_and_with_the_hole_muB": [1.88, 0.46], "correction_for_the_hole's_images_already_included_eV": 0.0}}], "agreement_of_the_functionals": {"shifts_whose_sign_they_agree_on": 0, "shifts_whose_sign_they_disagree_on": 0, "other_shifts_within_0.1_eV_of_zero_in_one_or_more": 2, "their_mean_span": "0.02 eV, where the shifts are nearly zero"}, "structure": {"about": "In Å, with z along the outward normal. The atoms with lines are numbered, and the slab's nearest atoms follow.", "cell_ang": [[9.853, 0.0, 0.0], [-4.927, 8.533, 0.0], [0.0, 0.0, 17.0]], "atoms": ["Co1 0.00 0.00 0.00", "Co2 -1.23 0.71 -1.98", "H -1.23 -0.71 0.93", "H 0.00 1.42 0.93", "H 1.23 -0.71 0.93", "Co -1.23 2.13 0.00", "Co 0.00 -1.42 -1.98", "Co 1.23 0.71 -1.98", "Co -2.46 0.00 0.00", "Co -3.70 0.71 -1.98", "Co -2.47 -1.42 -1.98", "Co -2.47 2.84 -1.98", "Co 0.00 2.84 -1.98", "Co -1.23 -2.13 0.00", "Co 1.23 -2.13 0.00", "Co 2.46 0.00 0.00", "Co 1.23 2.13 0.00", "Co -2.46 0.00 -4.03", "Co 0.00 0.00 -4.03", "Co -1.23 2.13 -4.03", "H 2.47 1.42 0.93", "H -2.46 1.42 0.93", "H 0.00 -2.85 0.93", "Co 2.46 -1.42 -1.98", "Co -3.70 2.13 0.00", "Co -3.69 2.13 -4.03"]}, "run_times": ["the ground state of a slab in VASP, in PBEsol and then RPBE and then r²SCAN (80 atoms): 5,404 s on 16 vCPUs (AMD EPYC).", "a core hole of a slab in VASP, in PBEsol and then RPBE and then r²SCAN, 2 runs (80 atoms): 3,180 to 3,418 s each on 16 vCPUs (AMD EPYC, Intel Xeon).", "the ground state of a crystal in VASP, in PBEsol and then RPBE and then r²SCAN (36 atoms): 3,745 s on 16 vCPUs (AMD EPYC).", "a core hole of a crystal in VASP, in PBEsol and then RPBE and then r²SCAN (36 atoms): 6,808 s on 16 vCPUs (AMD EPYC)."]}